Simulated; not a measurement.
{"film": "amorphous GeO₂", "guest": "Ni", "method": "Plane-wave PAW DFT in our DFT code, at Γ, in fixed periodic cells with one added atom of the guest. Many starts were proposed by a learned potential, and r²SCAN found every structure here, with a cutoff of 330 eV, coarse grids and a held total spin. Energies are single points at those structures, with a free spin and the program's search for lower electronic states, in r²SCAN, r²SCAN+rVV10 and PBEsol at 570 eV, and in HSE06 and DD-PBE0 at 510 eV. (The cutoffs are smooth, and the program's warnings quote their upper ends, 10% higher.) Another method may prefer another site, spin or path than r²SCAN's. DD-PBE0 is PBE0 with 1/ε∞ of exact exchange, here 0.4. A full shell with a wide gap was tested for a magnetic state only in r²SCAN. There is no spin–orbit coupling, and no thermal or zero-point term. A cell's highest filled and lowest empty Kohn–Sham levels are given where they lie at the guest, shifted for its images, which can put them outside the gap.", "cells": "The film is modelled by 6 periodic cells, with no surface, which were chosen from 11 for a low energy and a wide gap. First the learned potential PET-MAD-S 1.6 quenched them from the melt at a median rate of about 60 K/ps, with springs to keep hot anions from pairing. r²SCAN, in an earlier build of our DFT code, then aged each by keeping whichever of over 100 local disturbances lowered it, and r²SCAN+rVV10 relaxed it to zero stress. This record uses 2 of them.", "check_against_measurements": "We found no measured energy of solution or charge level to check these against. Ten ions' bonds in silica, two silicate glasses and As₂Se₃ were a mean of 3.7% from those in X-ray absorption, and mostly too long, which missed our mark of 3%. The measured ions have compensating charges nearby, which these lack, and six are in a glass of another composition.", "known_errors": "Cells scatter by a median 0.14 eV, and in 10 trials another seed's first search moved the stablest energy by a mean of 0.15 eV (each about 6% of a typical one), and at worst by 0.65 eV. In cells four times as large, 9 energies at charge +1 moved by a mean of 0.02 eV (about 1%), 16 at +2 by 0.10 eV (2%), and 10 at higher charges by 0.25 eV (5%), and at worst by 0.53 eV. About a tenth of charged sites have a potential that is centred away from the guest, and can be further off. VASP's r²SCAN, at the same structures, differed from 21 energies of solution by a mean of 0.04 eV (1.5%). A search twice as hard found a site over 0.1 eV lower for 16 of 81 charges, and ended that much higher for 3. Real films have rarer and deeper sites, and other defects, than a few small cells do, and their density may differ.", "film_alone": {"atoms_in_a_cell": {"Ge": 36, "O": 72}, "density_g_per_cm3": 3.45, "r²SCAN_permittivity_at_Γ_as_a_median_of_three_cells": {"static": 5.12, "optical": 2.5}, "gap_at_Γ_eV": {"r²SCAN": 4.08, "r²SCAN+rVV10": 4.04, "PBEsol": 3.39, "HSE06": 5.33, "DD-PBE0": 7.73}}, "definitions": "An energy of solution is that of moving one atom from its own crystal (ferromagnetic fcc Ni, relaxed in each semilocal method on a dense mesh), or from the vacuum, to the lowest site found in a cell. Any electrons go to or from the middle of that method's gap. A real contact sets another Fermi level, and each eV higher adds the charge × 1 eV, so a negative energy needn't mean that the metal dissolves. A charge is the whole cell's, and needn't be the guest's oxidation state. Its images are corrected by Kumagai and Oba's scheme. Charges from −1 to +3 were tried. A learned potential relaxed over 100 starts in a cell, in its voids and its bonds, and at each charge r²SCAN relaxed the lowest few and some others. The guest replaces no atom, so a slow reaction with the film could end lower. A charge has values only if r²SCAN leaves no loose electron, hole or spin in the film in at least half of the cells, though the film's own bonds may take up or give a pair of electrons. A level under 0 or over the gap lies in a band. Two of the film's atoms count as bonded up to 0.33 Å over their covalent radii's sum, unless both are Si, Ge, B or P and they share two or more N, O or C neighbours. A bond is listed as broken or made only if their distance also changes by over 0.5 Å, and a metal's contacts with metals, Si or Ge aren't listed.", "stablest_charge_at_mid-gap": {"r²SCAN": "+2", "r²SCAN+rVV10": "+2", "PBEsol": "+1", "HSE06": "+2", "DD-PBE0": "+2"}, "its_mean_energy_of_solution_eV": {"from_its_crystal": {"r²SCAN": 0.24, "r²SCAN+rVV10": 0.17, "PBEsol": 1.04}, "from_the_free_atom": {"r²SCAN": -4.35, "r²SCAN+rVV10": -4.68, "PBEsol": -4.42, "HSE06": -4.32, "DD-PBE0": -4.85}}, "references'_moments_μB": {"the_free_atom": 2.0, "an_atom_of_its_crystal": {"r²SCAN": 0.7, "r²SCAN+rVV10": 0.7, "PBEsol": 0.6}}, "mean_charge_levels_over_the_valence_edge_eV": {"r²SCAN": {"+3/+2": -0.77, "+2/0": 2.31, "0/−1": 4.23}, "r²SCAN+rVV10": {"+3/+2": -0.75, "+2/+1": 2.31, "+1/0": 2.32, "0/−1": 4.2}, "PBEsol": {"+3/+2": -0.79, "+2/+1": 1.49, "+1/0": 2.45, "0/−1": 3.27}, "HSE06": {"+3/+2": -0.57, "+2/0": 3.22, "0/−1": 5.43}, "DD-PBE0": {"+3/+2": 0.4, "+2/0": 4.73, "0/−1": 7.44}}, "methods_agree_on": {"the_stablest_charge": false, "the_sign_from_its_crystal": true, "the_sign_from_the_free_atom": true}, "by_charge": {"−1": {"mean_from_its_crystal_eV": {"r²SCAN": 2.95, "r²SCAN+rVV10": 2.94, "PBEsol": 3.36}, "mean_from_the_free_atom_eV": {"r²SCAN": -1.64, "r²SCAN+rVV10": -1.91, "PBEsol": -2.1, "HSE06": -0.46, "DD-PBE0": 0.46}, "r²SCAN_lowest_sites": {"cell 1": {"charge_correction_in_that_eV": 0.22, "film's_bonds_changed": {"broken": {"Ge–O": 1}, "made": {"Ge–O": 1}}, "neighbours_Å": "O 1.96, O 2.04, O 2.17, Ge 2.24", "guest's_Bader_charge_e": 0.61, "cell's_moment_μB": 1.0, "guest's_Hirshfeld_moment_μB": 0.99, "highest_filled_level": {"over_the_film's_valence_edge_eV": 4.4, "share_on_the_guest": 0.8}, "atoms_within_3.6_Å_of_the_guest_xyz": "O 0.80 -1.65 0.68; O 0.48 0.38 1.95; O -1.91 1.00 0.23; Ge 0.03 0.08 -2.24; Ge 0.74 -1.27 2.65; O -1.68 0.78 -2.61; Ge -2.83 0.80 -1.32; Ge 1.14 -3.20 -0.03; Ge 0.39 1.91 2.82; O -2.03 -2.30 -1.56; Ge -2.57 1.49 1.80; O 1.34 1.00 -3.09"}, "cell 2": {"charge_correction_in_that_eV": 0.13, "film's_bonds_changed": {"broken": {"Ge–O": 1}}, "neighbours_Å": "O 1.91, O 1.98, O 2.05, O 2.11, O 2.20", "guest's_Bader_charge_e": 1.29, "cell's_moment_μB": 1.0, "guest's_Hirshfeld_moment_μB": 1.64, "atoms_within_3.6_Å_of_the_guest_xyz": "O 0.35 -1.85 -0.27; O 1.72 0.93 -0.34; O -0.58 1.96 -0.12; O 0.44 -0.11 2.06; O -1.93 -0.44 0.96; O 0.18 0.90 -2.45; Ge -1.09 -0.98 2.42; Ge 0.82 2.34 -1.40; Ge -0.66 -3.04 0.44; Ge -2.01 2.51 0.72; Ge 3.33 0.31 -0.50; Ge -3.06 -1.48 0.02; O -3.01 -0.64 -1.50; O -1.97 1.80 2.34; O -0.90 -2.69 2.18"}}}, "0": {"mean_from_its_crystal_eV": {"r²SCAN": 0.76, "r²SCAN+rVV10": 0.76, "PBEsol": 1.79}, "mean_from_the_free_atom_eV": {"r²SCAN": -3.83, "r²SCAN+rVV10": -4.09, "PBEsol": -3.67, "HSE06": -3.22, "DD-PBE0": -3.11}, "r²SCAN_lowest_sites": {"cell 1": {"film's_bonds_changed": {"broken": {"Ge–O": 1}}, "neighbours_Å": "O 1.82, O 2.01, O 2.06, O 2.13, O 2.14", "guest's_Bader_charge_e": 1.33, "cell's_moment_μB": 2.0, "guest's_Hirshfeld_moment_μB": 1.68, "highest_filled_level": {"over_the_film's_valence_edge_eV": 1.65, "share_on_the_guest": 0.52}, "lowest_empty_level": {"over_the_film's_valence_edge_eV": 4.19, "share_on_the_guest": 0.57}, "atoms_within_3.6_Å_of_the_guest_xyz": "O 0.47 1.34 -1.14; O -1.90 0.31 0.57; O -0.72 -1.92 0.16; O 0.00 -0.47 2.07; O 1.97 -0.77 0.32; Ge -1.71 -1.25 1.70; Ge 1.53 -1.30 2.00; Ge 0.23 1.93 -2.71; Ge -3.15 1.49 0.27; Ge 3.55 -0.13 -0.10; O 1.36 -1.27 -3.03; Ge -0.89 -3.38 -0.77"}, "cell 2": {"film's_bonds_changed": {"broken": {"Ge–O": 1}}, "neighbours_Å": "O 1.90, O 1.98, O 2.05, O 2.08, O 2.21", "guest's_Bader_charge_e": 1.34, "cell's_moment_μB": 2.0, "guest's_Hirshfeld_moment_μB": 1.7, "highest_filled_level": {"over_the_film's_valence_edge_eV": 1.69, "share_on_the_guest": 0.54}}}}, "+2": {"mean_from_its_crystal_eV": {"r²SCAN": 0.24, "r²SCAN+rVV10": 0.17, "PBEsol": 1.25}, "mean_from_the_free_atom_eV": {"r²SCAN": -4.35, "r²SCAN+rVV10": -4.68, "PBEsol": -4.21, "HSE06": -4.32, "DD-PBE0": -4.85}, "r²SCAN_lowest_sites": {"cell 1": {"charge_correction_in_that_eV": 1.17, "film's_bonds_changed": "none", "neighbours_Å": "O 1.98, O 1.98, O 2.00, O 2.06, O 2.11", "guest's_Bader_charge_e": 1.35, "cell's_moment_μB": 2.0, "guest's_Hirshfeld_moment_μB": 1.69, "lowest_empty_level": {"over_the_film's_valence_edge_eV": 1.92, "share_on_the_guest": 0.83}, "atoms_within_3.6_Å_of_the_guest_xyz": "O -0.68 1.56 1.00; O 0.93 -0.50 1.67; O 0.97 -1.48 -0.93; O -1.58 -1.28 0.35; O -0.33 0.70 -1.96; O 2.40 0.76 -0.03; Ge 2.52 -0.59 -1.15; Ge 2.35 0.58 1.75; Ge -2.08 0.49 -2.26; O -2.77 1.22 -0.83; Ge -1.99 2.43 0.12; Ge 0.63 -2.05 2.48; Ge 0.73 -3.20 -0.48; Ge -2.12 -2.35 -1.03; Ge -2.29 -1.40 2.02; Ge 0.00 2.37 2.48; Ge 0.77 0.36 -3.36; O -2.39 -1.22 -2.33"}, "cell 2": {"charge_correction_in_that_eV": 1.14, "film's_bonds_changed": "none", "neighbours_Å": "O 1.97, O 2.01, O 2.05, O 2.06, O 2.10", "guest's_Bader_charge_e": 1.34, "cell's_moment_μB": 2.0, "guest's_Hirshfeld_moment_μB": 1.7, "lowest_empty_level": {"over_the_film's_valence_edge_eV": 1.57, "share_on_the_guest": 0.83}, "atoms_within_3.6_Å_of_the_guest_xyz": "O 0.34 -1.93 0.14; O 0.41 0.61 1.87; O -2.02 -0.09 0.37; O 1.79 1.01 -0.19; O -0.83 -0.20 -1.93; Ge -2.43 0.38 -1.35; Ge 1.64 1.83 1.43; Ge -1.24 -2.86 0.27; Ge 1.75 -2.45 1.21; O 1.57 -1.00 -2.75; O 2.94 -1.20 1.00; Ge 3.35 0.04 -0.19; Ge -0.08 -1.49 -3.01; O -2.42 -2.30 -0.88; O -2.52 2.12 -1.14; Ge -2.94 0.34 1.85; Ge -0.26 0.62 3.53"}}}, "+3": {"mean_from_its_crystal_eV": {"r²SCAN": 3.05, "r²SCAN+rVV10": 2.94, "PBEsol": 3.74}, "mean_from_the_free_atom_eV": {"r²SCAN": -1.54, "r²SCAN+rVV10": -1.91, "PBEsol": -1.72, "HSE06": -1.09, "DD-PBE0": -1.39}, "r²SCAN_lowest_sites": {"cell 1": {"charge_correction_in_that_eV": 2.38, "film's_bonds_changed": "none", "neighbours_Å": "O 1.90, O 1.91, O 1.92, O 2.03, O 2.08, O 2.42", "guest's_Bader_charge_e": 1.46, "cell's_moment_μB": 1.0, "guest's_Hirshfeld_moment_μB": 1.22, "lowest_empty_level": {"over_the_film's_valence_edge_eV": -1.55, "share_on_the_guest": 0.3}}, "cell 2": {"charge_correction_in_that_eV": 1.97, "film's_bonds_changed": {"made": {"Ge–O": 1}}, "neighbours_Å": "O 1.96, O 2.03, O 2.06, O 2.09, O 2.20", "guest's_Bader_charge_e": 1.36, "cell's_moment_μB": 1.0, "guest's_Hirshfeld_moment_μB": 1.72}}}}, "doubts": ["Some of these results are doubtful; see the notes after them."], "notes_on_the_results": {"doubts": ["At charge −1 in cell 2, in r²SCAN, r²SCAN+rVV10, PBEsol, HSE06 and DD-PBE0, an electron lies in the film, away from the guest.", "At charge −1 in cell 2, the program questions the state or energy in HSE06 and DD-PBE0 (gap_may_close).", "At charge +3 in cell 2, in r²SCAN, r²SCAN+rVV10, PBEsol and HSE06, a hole lies in the film, or in a new bond between its anions.", "At charge +3 in cell 2, in DD-PBE0, much of the spin lies in the film, away from the guest.", "At charge +3 in cell 2, the state in r²SCAN, r²SCAN+rVV10 and PBEsol has a moment of about 1 μB, but the structure was found with 3.", "At charge +3, the cells' sites rank quite differently in HSE06 and DD-PBE0 than in r²SCAN, so the mean there is probably too high, and its levels unsure."]}, "run_times": ["the guest's starting places, by geometry alone, 2 runs: 8 to 9 s each on 4 vCPUs (AMD EPYC 9755).", "relaxations with a learned potential, and not DFT, 20 runs (109 atoms): 4 to 43 s each on one shared H100.", "relaxations at each charge, in r²SCAN at the searches' cutoff, in our DFT code, 2 runs (109 atoms): 203 to 223 s each on one H100.", "single points in r²SCAN, then r²SCAN+rVV10, then PBEsol, with the search for lower states, in our DFT code, 12 runs (108 to 109 atoms): 54 to 510 s each on 8 vCPUs (AMD EPYC, AMD EPYC 9755).", "single points in HSE06, then DD-PBE0, with the search for lower states, in our DFT code, 2 runs (108 atoms): 15 s each on one H200.", "single points in HSE06, then DD-PBE0, with the search for lower states, in our DFT code, 10 runs (109 atoms): 35 to 54 s each on one H100.", "relaxations of the film with the guest taken out, in r²SCAN at the searches' cutoff, in our DFT code, 2 runs (108 atoms): 421 to 480 s each on 4 vCPUs (AMD EPYC 9755).", "single points in r²SCAN, with the search for lower states, in our DFT code (108 atoms): 84 s on 8 vCPUs (AMD EPYC 9755).", "the free atom in r²SCAN, in our DFT code (1 atoms): 366 s on 8 vCPUs (AMD EPYC).", "the free atom in r²SCAN+rVV10, in our DFT code (1 atoms): 402 s on 8 vCPUs (AMD EPYC).", "the free atom in PBEsol, in our DFT code (1 atoms): 344 s on 8 vCPUs (AMD EPYC).", "the free atom in HSE06, in our DFT code (1 atoms): 171 s on 8 vCPUs (AMD EPYC).", "the free atom in DD-PBE0, in our DFT code (1 atoms): 133 s on 8 vCPUs (AMD EPYC 9755).", "the guest's own crystal, relaxed in r²SCAN, in our DFT code (1 atoms): 9 s on 8 vCPUs (AMD EPYC).", "the guest's own crystal, relaxed in r²SCAN+rVV10, in our DFT code (1 atoms): 8 s on 8 vCPUs (AMD EPYC).", "the guest's own crystal, relaxed in PBEsol, in our DFT code (1 atoms): 8 s on 8 vCPUs (AMD EPYC)."]}